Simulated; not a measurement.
{"material": "amorphous Ga₂O₃", "defect": "Zn in place of Ga", "method": "These results are calculated by density functional theory, in the hybrid HSE06 unless a key names another functional. The film is modelled by 6 periodic cells, with no surface, which were chosen from 8 for a low energy and a wide gap. First the learned potential PET-MAD-S 1.6 quenched them from the melt at about 50 K/ps, with springs to keep hot anions from pairing. r²SCAN then aged each by keeping whichever of over 100 local disturbances lowered it, and r²SCAN+rVV10 relaxed it to zero stress. Plain r²SCAN then relaxed its atoms once more. Each site is a random Ga atom of a cell. The film only relaxes about the defect, and isn't melted or annealed with it, so an impurity that was there during growth may be bonded otherwise. Our plane-wave PAW DFT code relaxed each charge at fixed volume and spin, first in r²SCAN (500 eV) from distorted starts and from the neighbouring charges' structures, and then in HSE06 (450 eV) from the best of those, at the k-point (¼, ¼, ¼), with Γ too for the band edges. Spin–orbit coupling and zero-point motion are left out. Charged cells have Kumagai and Oba's correction, and vertical levels that of Gake et al., both in our own code, with the film's dielectric constants from perturbation theory in r²SCAN, at Γ in one to three of its cells.", "known_error": "In our tests, mostly on vacancies, H and main-group guests in oxides and nitrides, a site's thermodynamic level in HSE06 moved by 0.05 eV in VASP at the same structures (root mean square), by 0.2 in a cell four times as large, and by 0.2 with 60% more starts, which moved a mean of six sites by 0.1. Most hardly moved, and a few by 1 eV or more. Those starts moved HSE06's vertical levels by 0.4 eV, and formation energies in both HSE06 and r²SCAN by 0.2, apart from two sites in Si₃N₄. Where we compared them, HSE06's gaps of such cells lay from about 1.5 eV under measured ones (SiO₂ and AlN) to about 1 over (Nb₂O₅), so whether a level near an edge is in a real film's gap isn't settled.", "check_against_measurements": "In HSE06, eleven vertical levels in amorphous oxides were 0.9 eV from measured absorption, photoemission and detrapping energies (root mean square), which misses our bar of 0.6, though an absorption also has the attraction that these leave out. The error in a change was 1.2 eV, against 2.1 for predicting none. HSE06's thermodynamic levels in two silicate glasses failed against redox potentials in melts: under 80% of pairs were in order, and changes were worse than predicting none. A melt compensates each charge and these cells don't, and the errors follow the defect's charge, by about 1 eV for each unit.", "definitions": "A level is the Fermi level at which two relaxed charges are equal in energy, whatever barrier lies between them. A vertical level keeps the atoms of its first charge, and has no attraction between electron and hole. Each method's edges are its own highest filled and lowest empty levels of the same cell with nothing added. They can be tail states, and they and the film's own traps can lie on the miscoordinated atoms that a fast quench leaves. U is the level at which a charge gains an electron less that at which it loses one. It is given only at sites where every carrier is on or beside the defect, and the spin on the Zn changes in both steps with no bond between anions made or broken, so its mean needn't be the difference of the mean levels. A carrier counts as spread if under about half of it lies in a sphere of 15 atoms' volume. So small a cell can't hold a shallow, hydrogen-like state. A state with no unpaired electron is spin-restricted. Each method has its own state of each charge, which is the lowest that it found, except that one with a spread carrier has to be 0.7 eV lower to count, and one with a carrier trapped elsewhere 0.5 eV. Charges that weren't tried can be lower, as the film itself can trap further carriers. A bond is any contact within 0.45 Å of the covalent radii's sum that no third atom bridges at over 80°. Formation energies have the Fermi level at the method's own valence edge, and exchange atoms with hcp Zn and α-Ga. They leave out what the glass itself gained, where undoing the defect shows a gain. If the Zn held all the change, its formal valence would be the charge plus 3. An atom's spin or share is that in its Voronoi cell.", "charges_tried": ["0", "−1"], "site": "1 of 6", "place_angstrom": [6.11, 4.3, 9.17], "bonds_of_the_Ga_that_was_there_in_r2scan": "O at 1.90, O at 1.92, O at 1.99, O at 1.99, O at 2.00 Å", "the_host_cells_atoms_by_number_of_bonds_in_r2scan": {"Ga": {"4": 16, "5": 20, "6": 6}, "O": {"2": 1, "3": 50, "4": 12}}, "structure_before_relaxing_made_from_the_r2scan_host": {"lattice_angstrom": [[11.111, 0.098, 0.059], [0.102, 10.433, 0.263], [0.052, 0.265, 10.515]], "positions_angstrom": {"Ga1": [1.2, 8.9, 10.68], "Ga2": [6.72, 6.31, 1.29], "Ga3": [4.69, 10.46, 4.02], "Ga4": [2.4, 1.36, 5.32], "Ga5": [0.75, 6.71, 3.29], "Ga6": [3.93, 7.1, 3.35], "Ga7": [7.64, 6.76, 4.57], "Ga8": [7.87, 10.58, 6.47], "Ga9": [4.87, 10.24, 7.3], "Ga10": [8.64, 5.41, 9.49], "Ga11": [9.61, 8.95, 4.11], "Ga12": [8.02, 1.93, 9.23], "Ga13": [0.39, 2.63, 6.72], "Ga14": [7.77, 4.08, 3.4], "Ga15": [0.97, 6.97, 7.98], "Ga16": [3.79, 9.96, 0.9], "Ga17": [10.51, 0.43, 1.22], "Ga18": [8.23, 3.24, 6.55], "Ga19": [3.12, 8.26, 6.11], "Ga20": [4.16, 3.68, 3.56], "Ga21": [2.59, 4.76, 1.36], "Ga22": [6.22, 7.37, 7.66], "Ga23": [4.3, 7.14, -0.04], "Ga24": [2.93, 4.66, 9.01], "Ga25": [0.08, 9.61, 6.34], "Ga26": [8.02, 1.29, 3.11], "Ga27": [6.53, 9.09, 2.54], "Ga28": [5.93, 2.19, 5.08], "Ga29": [11.17, 5.56, 0.23], "Ga30": [2.01, 1.66, 2.13], "Ga31": [10.14, 5.52, 5.84], "Ga32": [9.03, 7.78, 7.33], "Ga33": [10.0, 10.26, 9.36], "Ga34": [2.04, 0.91, 8.44], "Ga35": [4.84, 1.81, 9.4], "Ga36": [6.63, 9.51, 9.96], "Ga37": [2.34, 5.07, 5.67], "Ga38": [0.19, 2.93, 9.98], "Ga39": [1.76, 9.59, 3.54], "Ga40": [5.45, 4.99, 6.27], "Ga41": [9.3, 7.79, 1.32], "O42": [0.67, 5.65, 4.84], "O43": [8.42, 4.74, 5.06], "O44": [9.87, 1.63, 9.94], "O45": [1.35, 1.06, 3.73], "O46": [4.57, 8.45, 7.22], "O47": [9.44, 6.3, 0.33], "O48": [6.98, 5.29, 10.53], "O49": [6.32, 3.35, 6.48], "O50": [10.19, 9.11, 7.94], "O51": [9.38, 10.47, 2.79], "O52": [3.31, 0.21, 2.27], "O53": [7.96, 6.62, 8.27], "O54": [5.05, 6.97, 1.65], "O55": [0.92, 10.22, 9.39], "O56": [5.86, 0.36, 5.68], "O57": [6.41, 2.52, 10.02], "O58": [6.35, 0.44, 2.95], "O59": [6.27, 6.57, 5.77], "O60": [1.62, 4.32, 10.32], "O61": [8.36, 1.51, 7.41], "O62": [7.78, 8.47, 3.81], "O63": [10.22, 7.58, 2.89], "O64": [8.16, 10.44, 9.82], "O65": [10.25, 4.5, 9.85], "O66": [0.38, 8.89, 4.62], "O67": [3.64, 5.74, 10.38], "O68": [8.52, 2.85, 2.34], "O69": [0.92, 5.52, 1.83], "O70": [4.03, 4.3, 5.38], "O71": [4.33, 3.49, 8.84], "O72": [3.28, 6.74, 5.17], "O73": [3.1, 8.75, 10.64], "O74": [2.18, 5.53, 7.55], "O75": [7.44, 8.9, 7.27], "O76": [5.54, 0.32, 8.58], "O77": [3.28, 0.93, 7.07], "O78": [2.23, 7.81, 2.95], "O79": [1.09, 9.78, 1.73], "O80": [7.93, 3.86, 8.5], "O81": [5.6, 9.77, 0.94], "O82": [10.49, 6.39, 7.51], "O83": [9.42, 10.05, 5.62], "O84": [0.97, 7.19, 9.83], "O85": [3.13, 3.08, 2.04], "O86": [3.21, 1.14, 9.99], "O87": [0.48, 1.89, 1.13], "O88": [9.24, 7.21, 5.5], "O89": [3.11, 9.82, 5.07], "O90": [5.81, 7.92, 9.49], "O91": [5.99, 3.47, 3.66], "O92": [4.11, 1.82, 4.41], "O93": [7.49, 8.07, 1.14], "O94": [7.46, 5.83, 2.9], "O95": [3.5, 5.32, 2.93], "O96": [1.15, 2.55, 8.43], "O97": [0.75, 0.82, 6.42], "O98": [10.28, 9.09, 0.47], "O99": [5.37, 5.64, 8.01], "O100": [1.76, 3.19, 5.65], "O101": [7.83, 1.84, 4.92], "O102": [1.56, 8.43, 7.06], "O103": [5.03, 8.63, 3.61], "O104": [10.06, 3.75, 6.6], "Zn105": [6.11, 4.3, 9.17]}}, "gap_in_hse06_ev": 3.86, "gap_in_r2scan_ev": 2.68, "levels": [{"charges": "0/−1", "above_valence_edge_in_hse06_ev": 1.14, "below_conduction_edge_in_hse06_ev": 2.72, "above_valence_edge_in_r2scan_ev": 0.37, "notes_on_hse06": ["Here the spin changes on the atoms beside the Zn, and hardly on the Zn itself."]}], "vertical_levels": [{"from_charge": "0", "to_charge": "−1", "above_valence_edge_in_hse06_ev": 2.95, "below_conduction_edge_in_hse06_ev": 0.92}, {"from_charge": "−1", "to_charge": "0", "above_valence_edge_in_hse06_ev": 0.02, "below_conduction_edge_in_hse06_ev": 3.85}], "states_in_hse06": [{"charge": "0", "unpaired_electrons": 1, "carriers": "on or beside the defect", "lowest_of_the_charges_tried_at_fermi_levels": "below 1.14 eV", "formation_energy_in_r2scan_ev": 2.81, "bonds_of_the_added_Zn": "O at 1.93, O at 1.96, O at 2.05, O at 2.09 Å", "atoms_with_most_spin": [{"atom": "O80", "spin": 0.84, "from_the_added_atom_angstrom": 2.7, "bonds": "Ga at 2.01, Ga at 2.02, Ga at 2.31 Å"}, {"atom": "O57", "spin": 0.1, "from_the_added_atom_angstrom": 2.1, "bonds": "Ga at 1.83, Ga at 1.86, Zn at 2.09 Å"}], "other_minima": [{"uncorrected_energy_over_this_in_hse06_ev": 0.54, "unpaired_electrons": 1}, {"uncorrected_energy_over_this_in_hse06_ev": 0.59, "unpaired_electrons": 1}], "unpaired_electrons_tried_in_either_method": [1], "starts": {"HSE06": 4, "r²SCAN": 9}, "largest_force_ev_per_angstrom": 0.023, "relaxed_positions_of_atoms_that_moved_over_0.15_angstrom": {"Ga18": [8.31, 3.11, 6.34], "Ga35": [4.86, 1.87, 9.26], "O43": [8.51, 4.62, 5.02], "O57": [6.46, 2.57, 9.85], "O71": [4.17, 3.45, 8.73], "O80": [8.2, 3.75, 8.56], "O99": [5.24, 5.72, 7.98], "Zn105": [5.79, 4.5, 9.42]}}, {"charge": "−1", "unpaired_electrons": 0, "lowest_of_the_charges_tried_at_fermi_levels": "above 1.14 eV", "formation_energy_in_r2scan_ev": 3.18, "correction_included_in_hse06_ev": 0.19, "bonds_of_the_added_Zn": "O at 1.97, O at 2.02, O at 2.10, O at 2.12, O at 2.16 Å", "unpaired_electrons_tried_in_either_method": [0], "starts": {"HSE06": 1, "r²SCAN": 7}, "largest_force_ev_per_angstrom": 0.015, "relaxed_positions_of_atoms_that_moved_over_0.15_angstrom": {"O71": [4.23, 3.43, 8.73], "O99": [5.22, 5.72, 7.99]}}]}